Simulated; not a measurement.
{"formula": "SnGeO4", "space_group": "Cmmm", "property": "band gap", "method": {"name": "HSE06, without phonons or spin–orbit coupling, but for the values that name the coupling", "program": "dft", "known_error": "In our tests on 31 oxides and halides of Zn, Cd, Ga, In, Ge, Sn or Sb, HSE06's gap was nearly always narrower than the measured one, by 0.55 eV on average."}, "notes": ["The change that spin–orbit coupling makes to the gap is from HSE06 made self-consistent with it."], "structure": {"cell": {"a": 6.428, "b": 6.544, "c": 3.043}, "sites": [["Sn", "2a", 0, 0, 0], ["Ge", "2c", 0.5, 0, 0.5], ["O", "4h", 0.2084, 0, 0.5], ["O", "4i", 0, 0.3166, 0]], "relaxed_in": "r²SCAN", "starting_structure": "a calculated one from the Open Quantum Materials Database"}, "values": {"band_gap_eV": 2.97, "gap_type": "direct", "valence_top_at": "Γ", "conduction_bottom_at": "Γ", "least_direct_gap_eV": 2.97, "band_gap_with_spin_orbit_eV": 2.97, "least_direct_gap_with_spin_orbit_eV": 2.97}, "ground_state": {"method": "r²SCAN", "program": "dft", "energy_above_hull_meV_per_atom": 51, "band_gap_eV": 1.83, "band_gap_with_spin_orbit_eV": 1.84, "magnetic_order": "none"}, "notes_on_the_results": {"notes": ["The remaining notes are on the crystal's structure and ground state.", "The crystal's relaxation began in space group P2/m with 6 atoms in the primitive cell, and ended within 0.03 Å of the higher symmetry of space group Cmmm."]}, "run_times": {"this_property": ["HSE06 single point, 2 runs (6 atoms): 4 s (54 k-points) and 8 s (128 k-points) on 16 vCPUs (AMD EPYC).", "HSE06+SOC single point (6 atoms, 54 k-points): 15 s on 16 vCPUs (AMD EPYC).", "Together these used 7.2 vCPU-minutes."]}}